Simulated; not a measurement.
{"film": "MoSi2", "face": "tetragonal MoSi₂(110)", "precursor": "MoBr4", "co_reactants": ["SiH2I2"], "about": "A calculated cycle of thermal atomic layer deposition (ALD), in growth on one face of the film itself, so it says nothing of nucleation on another material. Its values are calculated, and use a measurement only where they say so. The precursor and the process may never have been tried, and volatility wasn't calculated. * marks an adsorbed species, (g) a gas and (s) a solid. Formulas show which atoms are joined, and no multiple bonds.", "caveat": "In rev-vdW-DF2's tests of this slab with Cl, CO and an adatom, a finer k-mesh than the energies' moved an energy of adsorption by up to 0.005 eV (0.2%), a wider cell (where the site was the same) by 0.007 eV (0.3%), and more held layers by 0.04 eV (2.1%), where the percentages are of those energies' mean size. The film is taken to be this form of the crystal, though it may grow in another, or be amorphous.", "series": ["Thermal ALD on tetragonal MoSi₂(110) with SiH2I2, in which the metal's precursor changes", "Thermal ALD on tetragonal MoSi₂(110) from MoBr4, in which the co-reactant changes", "Thermal ALD from MoBr4 and SiH2I2, in which the film or its face changes"], "conditions": "MoBr4 at 10 Pa for 2 s, then SiH2I2 at 100 Pa for 10 s, each followed by 5 s in vacuum.", "method": {"slab": "The slab was cut from the crystal at rev-vdW-DF2's lattice (a = 3.215, c = 7.867 Å), and is 6.8 Å thick, with its lowest 50% of atoms held and Mo and Si outermost. In rev-vdW-DF2 its surface energy is 8% above that of the lowest face that was tried, (112), at chemical potentials midway between those of the film's equilibria with its two neighbouring solids.", "dft": "Plane-wave PAW DFT in our DFT code. Each adsorbed fragment and each step was calculated alone on a slab about 11 to 14 Å wide. Learned potentials proposed poses and paths, and rev-vdW-DF2 gave the structures and the adsorbates' harmonic vibrations. r²SCAN+rVV10, optB88-vdW and RPBE are single points on those. optB88-vdW is close kin to rev-vdW-DF2, so their agreement shows little. RPBE has no dispersion, and can leave a molecule unbound on those structures, which acts as a false barrier to its landing, so its kinetics means little for bulky precursors.", "network": "The steps were listed by rule: the loss of each ligand, the scissions of small fragments, chosen transfers of H and of ligands, and the ways to volatile products. A step outside that list may be faster. A metal complex or silane that any of our cycles doses is taken only in the pose in which it lands, even where a step makes it on the face. Some have a form that is lower by 0.2 to about 2 eV, so such a step can be far too slow.", "rates": "Harmonic transition-state theory, on the adsorbates' own modes less a saddle's lowest, with those under 50 cm⁻¹ raised to that, and ideal gases with their full entropy. There's no tunnelling, and equivalent paths count once. Diffusion and a molecule's landing in its adsorbed state are assumed to have no barrier. An atom joins or leaves a solid, with no barrier, as a bare adatom. On a flat face a lone one usually lies well above the solid, so the last ligand may leave more easily at a real step or island. A metal atom can also do so with one of the face's O, as at a kink, and in a further run with one halogen. Either can give etching, which may or may not be real. Where DFT's layers of a compound film's own elements, or of Al or Zn, gather into islands, atoms also pass straight between those and the solids, which can speed etching as well as growth, though a step's values are a lone adatom's. Other atoms first have to leave theirs.", "simulation": "Our own mean-field rate equations, with 15 sites a nm² and nothing fitted to measurements, ran from the clean face for up to 100 cycles. Residues can go on building up for thousands, so even a growth that isn't marked as still changing may later fall, or stop. By-products never return, one with a metal, Si or B but no C or H leaves no faster than its vapour pressure in that functional allows (where it isn't also a reactant, and the calculated solids and 100 Pa of O2 can make it up; RPBE's is often many powers of ten above the others', and can give false etching), and the face keeps its structure. In a cycle, residues stay on top and block the face, and a solid that their chemical potentials favour is only noted. The precursor was also run by itself, on the steps that all its cycles on this face share, and once more with its metal's carbides, nitrides, oxides and phosphides free to grow and one atomic layer of the film within reach. Any carbon of its own can also become graphite, with no barrier, in a third such run, and in no other. In those three its own O, and its N except on a nitride, are crowded as its other fragments are. No other solid has a surface of its own, so the model can miss the growth of an oxide that ends a real window. The cycles ended sooner only where they repeated exactly, or were very slow to integrate. Any others are marked as still changing if their deposit varied by over 5% plus 0.005 atoms a nm² in the last 30, unless they swing. A swing's mean can depend on the time steps. The metal and each calculated compound of the film's two elements can grow, with no barrier to nucleation or to mixing, though a bare metal atom reaches a compound only through its pure solid, and one atomic layer of the earlier film can react in each cycle, or in the whole of a reactant's run by itself. Many windows rest on that depth. Si or B that nothing takes up stays adsorbed, so its dose limits itself by assumption. Bare foreign adatoms that are under 1e-20 a site name no solid, unless the face also holds islands of them, or bare carbon chains.", "crowding": "A fragment's binding weakens as in DFT's layers of it, or of one with the same two or more atoms other than H, and steeply beyond the densest, which a small cell can make too sharp for a large ligand. Any other, and NH3, is raised by the layer's spreading pressure times its van der Waals footprint, and if it's volatile by at most its binding. Any attraction in DFT's layers is left out, unless single atoms gather into islands. A gas with a calculated vapour pressure counts as volatile above 1e-4 Pa, a sharp switch that can itself start or stop the growth. Only this cycle's own layers lend their curves, so another cycle on this face may crowd the same fragment differently. A molecule that may lie on top of the layer takes almost no room, so one that evaporates slowly can pile up past a layer. A metal complex's saddle is raised as its reactants are, and any other by the mean of its two sides. There are no hydrogen bonds between unlike species, so NH3 and H2O are hindered too much. In 5678 of our rev-vdW-DF2 calculations of a fragment or a saddle in a layer of another, made after this rule was chosen, the mean rise was 0.52 eV, and 0.80 eV by this rule, whose mean error was 0.50 eV (77% of the rises' mean size). 40% of those layers were of O, CO, Cl or F, and 75% on pure metals. A full layer can jam, since a step's products need their whole size in it, which can give a false lack of growth. Growth can be very sensitive to those sizes: making one residue 7% smaller cut one cycle's a hundredfold, and giving fragments that differ only in H their own sizes, in place of one, moved some onsets by over 200 K, in several functionals alike. The model also assumes that H crowds only H, that bare metal atoms crowd only each other, that a co-reactant's own O, N, halogen, Si, B, Al or Zn species crowd only each other (but for O beside a halide or oxide precursor), and that all the rest crowd each other. In DFT's layers those groups do crowd each other. The assumption stands in for a real layer's defects and for reactions on top of it, so the groups' amounts can add up to more than a real face holds. One further run has a single group."}, "checks_against_measurements": ["This model missed our pass mark against published processes (70% of each outcome right, and temperatures within 50 K, better than guessing their median and 75% in order). So did an earlier version, whose cases guided its changes. It ran at its own doses, on flat faces, and is fitted to no case, but wasn't built blind to any. Growth counted, self-limited or not, at any temperature that the paper tried, unless one foreign solid stayed favoured. The figures are rev-vdW-DF2's. Its new cases are too few for a pass. Of 6 processes that grew the metal, it grew it in 3, but all of those are just old cases with one more dose. In 6 that grew an oxide or a nitride, it grew no metal, but nothing else either. For 7 precursors, its temperatures of decomposition were a mean 219 K from the published ones (42% of the absolute temperature; +162 K with its sign), or 120 K (23%; +40 K) if their carbon can become graphite, against 85 K for guessing their median. Many of the published ones are only upper bounds, and one is disputed. On the old cases, which are no test of the changes, it grew the metal in 19 of the 24 that did (RPBE in 4, and rev-vdW-DF2 in 2 if every adsorbate crowds every other), and wrongly in 3 of the 11 that didn't. It was off by 78 K (16%; +58 K) in 18 lowest reported temperatures of growth, against 47 K for guessing, and by 267 K (50%; +255 K) in 8 of decomposition, or 126 K (24%; +37 K) with graphite, against 86 K. Temperatures outside 50 to 650 °C count as those ends, and without graphite 9 of the 15 precursors didn't decompose below 650 °C. Most of the processes that grew the metal burn the ligands of Ru, Rh or Ir, and none confirms the model's growth from a chloride, or of a silicide or an aluminide.", "The model also missed our pass mark on published processes for Co, Cu, Ni, Pt, W and four nitrides, with no silicide or aluminide among them. They were listed beforehand, but the model was then changed after runs on closely related cycles, and a few weren't calculated. In rev-vdW-DF2 it grew the metal in 13 of 15 that did (7 if every adsorbate crowds every other, and 4 in RPBE), though two of those were only a Cu precursor's own decomposition. The count stayed at 13 until more of nitrogen's steps were added, which made it 14, but that came after these results had been seen, so the gain is no test. It grew the metal in just 2 of 12 more that had been set aside as poorer tests. It grew a conducting nitride in 2 of 10 that did, and only from 450 °C. Of 28 that gave an oxide, another nitride or nothing, it wrongly grew the conductor in 11 (4 with that crowding), and nothing in 14. With O₂ or O₃ as the only co-reactant, all 12 processes of Co, Cu, Ni and W really gave oxides, but it gave the metal in 7. It was off by a mean 122 K (23% of the absolute temperature; +89 K with its sign) in 11 lowest reported temperatures of growth, most of all on the nitrides, against 79 K for guessing their median. In 11 temperatures of decomposition, many only bounds and none on Cu or Ni, it was off by 264 K (51%; +264 K), or 135 K (26%; +84 K) with graphite, against 66 K. Those figures count as 650 °C the 2 that didn't grow below that, and the 7 that didn't decompose (1 with graphite).", "Against the tabulated enthalpies of 26 whole reactions of 12 precursors (halides, carbonyls and RuO₄), for each molecule of precursor, the mean absolute error was 1.57 eV (47% of the mean size) in rev-vdW-DF2, 1.59 (47%) in r²SCAN+rVV10, 1.94 (57%) in optB88-vdW and 1.76 (52%) in RPBE. Every one was too far uphill in every method, so the methods' spread doesn't show this error. VASP repeated three of them in all but RPBE, and was a further 0.05 to 0.36 eV uphill (2% to 13% of the error). In rev-vdW-DF2, 93 differences between them of over 0.3 eV (5.1 on average) were 15% off, and 95% had the right sign. So rev-vdW-DF2 missed our pass mark (0.5 eV and 15%). For 3 that burn two precursors' ligands, the mean absolute error was 5.53 eV (8.9% of the mean size) in rev-vdW-DF2, 4.46 (7.1%) in r²SCAN+rVV10, 5.67 (9.1%) in optB88-vdW and 4.88 (7.8%) in RPBE. So rev-vdW-DF2 missed our pass mark (the same).", "Against 15 barriers of small molecules on Ru, Rh, Ir and NiAl, derived from measurements (three are those of functionals that match molecular beams, one of them RPBE), the mean absolute error was 0.41 eV (46% of the mean size) in rev-vdW-DF2, 0.50 (55%) in r²SCAN+rVV10, 0.35 (39%) in optB88-vdW and 0.16 (18%) in RPBE. On average rev-vdW-DF2 put the 7 from the gas 0.56 eV (77%) too low, the 5 splittings on the surface 0.29 eV (31%) too low and the 3 recombinations 0.28 eV (22%) too high. In rev-vdW-DF2, 29 differences between them of over 0.2 eV (0.87 on average) were 58% off, and 86% had the right sign. So rev-vdW-DF2 missed our pass mark (0.2 eV and 25%, with differences under 50% off and 85% right in sign). RPBE met it. Trends between faces are barely tested. No measured case had a halogen, a precursor or a large ligand, or was on Mo or a silicide.", "Against 9 binding energies of H, O and small molecules on Ru, Rh and Ir, derived from measurements, the mean absolute error was 0.33 eV (29% of the mean size) in rev-vdW-DF2, 0.49 (43%) in r²SCAN+rVV10, 0.33 (29%) in optB88-vdW and 0.29 (25%) in RPBE. In rev-vdW-DF2, all of them were too strong. RPBE's error is mostly that of NH₃ and two alkanes, which it binds too weakly or not at all. In rev-vdW-DF2, 7 differences between them of over 0.2 eV (0.61 on average) were 25% off, and 100% had the right sign. So rev-vdW-DF2 missed our pass mark (0.2 eV and 25%, with differences under 50% off and 85% right in sign). Trends between faces are barely tested. No measured case had a halogen, a precursor or a large ligand, or was on Mo or a compound."], "this_network": {"fragments": 48, "steps": {"with a saddle": 55, "with no saddle on their lowest proposed path": 7, "with an estimated top": 4, "dropped, since a fragment of theirs falls apart by itself": 2}, "layers": 7}, "how_steps_are_given": "Each functional's list is the reaction energy and the barrier (electronic, in eV), and log10 of the rate constant per second at 200, 300 and 400 °C. All are for the bare face, and count from reactants that lie apart, so crowding changes them. A rate is the constant times each reactant's coverage, and a landing's is for one site at its dose's pressure. The bonds and the prefactor are rev-vdW-DF2's, and the prefactor goes with the electronic barrier at 300 °C. The lists of fastest steps rank only scissions, chosen transfers and desorption, and not additions or most other reverse steps, which may be faster.", "cycle": {"simulation": "rev-vdW-DF2's at 325 °C", "outcome": "self-limited growth", "its last cycle's balance for each Mo atom, to two figures, without traces but with side reactions, which an endless supply of gas can make huge": "MoBr4(g) + 31 SiH2I2(g) → MoSi2(s) + 0.86 SiBr4(g) + 0.12 SiBr3I(g) + 1.5 SiI4(g) + 1.9 SiHI3(g) + 0.046 SiBr2(g) + 25 SiI2(g) + 30 H2(g) + 0.53 I2(g)", "doubt": "For its gases to leave at 325 °C, the model's crowding has to weaken their binding: SiI2's by at least 1.2 eV, SiI4's by at least 1.0 eV and I2's by at least 1.5 eV. On a real face they may stay, or react in another way.", "route": "One closed route along that cycle's net flows, for one unit of MoSi2. Others run beside it, so its net reaction needn't be the balance.", "net": {"reaction": "MoBr4(g) + 6 SiH2I2(g) → MoSi2(s) + SiBr4(g) + 3 SiI4(g) + 6 H2(g)", "electronic energy, and free energy at 200, 300 and 400 °C with each gas at 1 bar, in eV": {"rev-vdW-DF2": [-3.97, -4.8, -4.93, -5.08], "r²SCAN+rVV10": [-3.59, -4.42, -4.56, -4.7], "optB88-vdW": [-3.32, -4.14, -4.28, -4.43], "RPBE": [-2.6, -3.43, -3.56, -3.71]}, "agreement": "The functionals agree on the sign at 300 °C, where they differ by up to 1.37 eV, or 32% of its mean size.", "by_other_methods": {"about": "Enthalpy at 298 K, partly from measurement. The gases and the solid's free atoms are in each method, in Gaussians, with rev-vdW-DF2's vibrations. The atoms condense by their elements' measured enthalpies of sublimation (CRC Handbook, 2000), and a compound forms from its elements in rev-vdW-DF2. It has no spin–orbit coupling, whose lowering of a heavy atom would put deposition further downhill. No rate or simulation uses it. Against the tabulated enthalpies of 12 reductions of gaseous halides and oxides by H₂, the mean absolute error was 0.46 eV (20% of the mean size) in ωB97M-V, 0.55 (23%) in ωB97M(2) and 0.35 (15%) in CCSD(T). So ωB97M-V missed our pass mark (0.5 eV and 15%). On the 26 reactions by which the slabs' methods were checked, the mean absolute error was 0.72 eV (21% of the mean size) in ωB97M-V, 0.85 (25%) in ωB97M(2) and 0.32 (9.4%) in CCSD(T). On the 3 that burn ligands, the mean absolute error was 1.68 eV (2.7% of the mean size) in ωB97M-V, 1.68 (2.7%) in ωB97M(2) and 0.32 (2.1%) in CCSD(T) (on the 1 that gave a value). No scored case had Rh or Ir.", "enthalpy_at_25_°C_eV": {"CCSD(T)": -5.02, "ωB97M-V": -4.81, "ωB97M(2)": -4.58}}}, "doses": [{"dose": "MoBr4", "sum": "8/7 MoSi2(s) + MoBr4(g) → 3/7 Mo5Si3(s) + SiBr4(g)", "steps": [{"step": "MoBr4(g) → MoBr4*", "rev-vdW-DF2": [-5.46, 0.0, 3.6, 3.6, 3.5], "r²SCAN+rVV10": [-5.47, 0.0, 3.6, 3.6, 3.5], "optB88-vdW": [-5.34, 0.0, 3.6, 3.6, 3.5], "RPBE": [-3.37, 0.0, 3.6, 3.6, 3.5]}, {"step": "SiBr4* → SiBr4(g)", "rev-vdW-DF2": [2.52, 2.52, -9.9, -5.4, -2.3], "r²SCAN+rVV10": [2.35, 2.35, -8.1, -3.9, -1.0], "optB88-vdW": [2.55, 2.55, -10.3, -5.8, -2.6], "RPBE": [0.96, 0.96, 6.7, 8.3, 9.4], "log10_prefactor": 16.7}, {"step": "MoBr4* + Si* → MoBr3* + SiBr*", "rev-vdW-DF2": [0.8, 1.08, 1.8, 3.8, 5.2], "r²SCAN+rVV10": [1.05, 1.11, 1.4, 3.5, 5.0], "optB88-vdW": [0.77, 1.05, 2.1, 4.1, 5.4], "RPBE": [0.62, 1.02, 2.4, 4.3, 5.6], "bonds_at_the_saddle": "Mo–Br 3.72 Å, Br–Si 2.65 Å", "log10_prefactor": 13.3}, {"step": "MoBr3* → MoBr2* + Br*", "note": "Its lowest proposed path only rose, with no saddle, so the barrier is a lower bound for that path.", "rev-vdW-DF2": [0.1, 0.1, 11.7, 11.8, 11.9], "r²SCAN+rVV10": [0.09, 0.09, 12.3, 12.5, 12.7], "optB88-vdW": [0.08, 0.08, 11.7, 11.9, 11.9], "RPBE": [0.04, 0.04, 11.9, 12.0, 12.1], "log10_prefactor": 12.6}, {"step": "MoBr2* → MoBr* + Br*", "rev-vdW-DF2": [0.61, 1.5, 3.5, 4.9], "r²SCAN+rVV10": [0.71, 1.15, 0.8, 3.0, 4.5], "optB88-vdW": [0.54, 1.06, 1.8, 3.7, 5.1], "RPBE": [0.33, 1.07, 1.8, 3.7, 5.1], "bonds_at_the_saddle": "Mo–Br 3.48 Å", "log10_prefactor": 13.1}, {"step": "MoBr* → Mo* + Br*", "rev-vdW-DF2": [0.62, 0.83, 3.9, 5.4, 6.5], "r²SCAN+rVV10": [0.75, 0.9, 3.2, 4.8, 6.0], "optB88-vdW": [0.63, 0.84, 3.8, 5.3, 6.4], "RPBE": [0.83, 1.0, 2.0, 3.9, 5.2], "bonds_at_the_saddle": "Mo–Br 4.88 Å", "log10_prefactor": 12.7}, {"step": "SiBr* + Br* → SiBr2*", "rev-vdW-DF2": [0.07, 0.47, 7.4, 8.2, 8.9], "r²SCAN+rVV10": [0.16, 0.54, 6.7, 7.7, 8.4], "optB88-vdW": [0.09, 0.5, 7.1, 8.0, 8.7], "RPBE": [0.14, 0.54, 6.7, 7.7, 8.4], "bonds_at_the_saddle": "Si–Br 4.34 Å", "log10_prefactor": 12.4}, {"step": "SiBr2* + Br* → SiBr3*", "rev-vdW-DF2": [0.41, 0.54, 6.4, 7.4, 8.1], "r²SCAN+rVV10": [0.38, 0.52, 6.6, 7.6, 8.3], "optB88-vdW": [0.44, 0.54, 6.4, 7.4, 8.1], "RPBE": [0.3, 0.41, 7.8, 8.6, 9.1], "bonds_at_the_saddle": "Si–Br 3.87 Å", "log10_prefactor": 12.2}, {"step": "SiBr3* + Br* → SiBr4*", "rev-vdW-DF2": [0.6, 0.93, 2.1, 3.9, 5.1], "r²SCAN+rVV10": [0.62, 0.93, 2.1, 3.8, 5.0], "optB88-vdW": [0.57, 0.89, 2.5, 4.2, 5.4], "RPBE": [0.61, 0.92, 2.3, 4.0, 5.2], "bonds_at_the_saddle": "Br–Si 3.89 Å", "log10_prefactor": 12.0}, {"step": "Mo* → Mo(s)", "reaction_energy_eV": {"rev-vdW-DF2": -1.89, "r²SCAN+rVV10": -2.04, "optB88-vdW": -1.8, "RPBE": -1.8}}, {"step": "5/7 MoSi2(s) → 1/7 Mo5Si3(s) + Si*", "times": "3", "reaction_energy_eV": {"rev-vdW-DF2": 0.23, "r²SCAN+rVV10": 0.28, "optB88-vdW": 0.11, "RPBE": 0.3}}, {"step": "1/2 Mo(s) + Si* → 1/2 MoSi2(s)", "times": "2", "reaction_energy_eV": {"rev-vdW-DF2": -0.36, "r²SCAN+rVV10": -0.43, "optB88-vdW": -0.25, "RPBE": -0.44}}]}, {"dose": "SiH2I2", "sum": "3/7 Mo5Si3(s) + 6 SiH2I2(g) → 15/7 MoSi2(s) + 3 SiI4(g) + 6 H2(g)", "steps": [{"step": "SiH2I2(g) → SiH2I2*", "times": "6", "rev-vdW-DF2": [-2.84, 0.0, 4.7, 4.6, 4.6], "r²SCAN+rVV10": [-2.76, 0.0, 4.7, 4.6, 4.6], "optB88-vdW": [-2.7, 0.0, 4.7, 4.6, 4.6], "RPBE": [-1.42, 0.0, 4.7, 4.6, 4.6]}, {"step": "SiH2I2* → SiHI2* + H*", "times": "6", "rev-vdW-DF2": [0.0, 7.1, 8.1, 8.8], "r²SCAN+rVV10": [0.02, 0.6, 6.5, 7.7, 8.5], "optB88-vdW": [-0.05, 0.48, 7.8, 8.7, 9.3], "RPBE": [0.02, 7.0, 8.1, 8.8], "bonds_at_the_saddle": "Si–H 3.36 Å", "log10_prefactor": 12.9}, {"step": "SiHI2* → SiI2* + H*", "times": "3", "rev-vdW-DF2": [0.24, 0.86, 4.7, 6.2, 7.3], "r²SCAN+rVV10": [0.37, 0.91, 4.3, 5.9, 7.0], "optB88-vdW": [0.26, 0.92, 4.1, 5.7, 6.9], "RPBE": [0.33, 0.84, 4.9, 6.4, 7.4], "bonds_at_the_saddle": "Si–H 2.07 Å", "log10_prefactor": 13.8}, {"step": "SiHI2* → SiHI* + I*", "times": "3", "rev-vdW-DF2": [0.15, 0.22, 10.5, 11.0, 11.2], "r²SCAN+rVV10": [0.12, 0.25, 10.3, 10.7, 11.1], "optB88-vdW": [0.12, 0.19, 10.9, 11.2, 11.5], "RPBE": [0.08, 0.23, 10.5, 10.9, 11.2], "bonds_at_the_saddle": "Si–I 4.22 Å", "log10_prefactor": 12.9}, {"step": "SiHI* → SiI* + H*", "times": "3", "note": "Its top isn't a converged saddle, but is held where a learned potential's was. In DFT further bonds parted beyond its top.", "rev-vdW-DF2": [-0.14, 0.0, 13.0, 13.0, 12.9], "r²SCAN+rVV10": [-0.15, 0.04, 12.6, 12.6, 12.6], "optB88-vdW": [-0.13, 0.02, 12.8, 12.7, 12.7], "RPBE": [-0.13, 0.06, 12.3, 12.3, 12.4], "log10_prefactor": 13.0}, {"step": "SiI* → Si* + I*", "times": "3", "note": "Its lowest proposed path had no saddle. Any further barrier is the height of a pose on that path over the lowest one.", "rev-vdW-DF2": [-0.36, 0.03, 11.9, 12.0, 12.0], "r²SCAN+rVV10": [-0.42, 0.0, 12.3, 12.2, 12.2], "optB88-vdW": [-0.4, 0.04, 11.8, 11.9, 11.9], "RPBE": [-0.36, 0.08, 11.4, 11.5, 11.6], "log10_prefactor": 12.2}, {"step": "SiI2* + I* → SiI3*", "times": "3", "rev-vdW-DF2": [0.27, 0.54, 6.8, 7.8, 8.5], "r²SCAN+rVV10": [0.19, 0.6, 6.2, 7.3, 8.1], "optB88-vdW": [0.27, 0.53, 6.9, 7.9, 8.6], "RPBE": [0.07, 0.56, 6.6, 7.6, 8.4], "bonds_at_the_saddle": "Si–I 2.93 Å", "log10_prefactor": 12.6}, {"step": "SiI3* + I* → SiI4*", "times": "3", "rev-vdW-DF2": [0.84, 1.14, 0.1, 2.2, 3.7], "r²SCAN+rVV10": [0.88, 1.19, -0.5, 1.7, 3.3], "optB88-vdW": [0.8, 1.08, 0.6, 2.6, 4.1], "RPBE": [0.85, 1.13, 0.2, 2.3, 3.7], "bonds_at_the_saddle": "I–Si 3.81 Å", "log10_prefactor": 12.2}, {"step": "SiI4* → SiI4(g)", "times": "3", "rev-vdW-DF2": [3.22, 3.22, -16.5, -10.7, -6.7], "r²SCAN+rVV10": [3.08, 3.08, -15.0, -9.5, -5.6], "optB88-vdW": [3.24, 3.24, -16.7, -10.8, -6.8], "RPBE": [1.49, 1.49, 2.0, 4.5, 6.3], "log10_prefactor": 17.6}, {"step": "1/7 Mo5Si3(s) + Si* → 5/7 MoSi2(s)", "times": "3", "reaction_energy_eV": {"rev-vdW-DF2": -0.23, "r²SCAN+rVV10": -0.28, "optB88-vdW": -0.11, "RPBE": -0.3}}, {"step": "2 H* → H2*", "times": "6", "rev-vdW-DF2": [-0.14, 0.15, 11.0, 11.3, 11.5], "r²SCAN+rVV10": [-0.21, 0.1, 11.5, 11.7, 11.8], "optB88-vdW": [-0.1, 0.22, 10.3, 10.7, 11.0], "RPBE": [-0.2, 0.11, 11.4, 11.6, 11.8], "bonds_at_the_saddle": "H–H 1.38 Å", "log10_prefactor": 12.6}, {"step": "H2* → H2(g)", "times": "6", "rev-vdW-DF2": [0.61, 0.61, 8.6, 9.6, 10.3], "r²SCAN+rVV10": [0.69, 0.69, 7.7, 8.9, 9.7], "optB88-vdW": [9.3, 10.1, 10.7], "RPBE": [0.38, 0.38, 11.1, 11.6, 12.0], "log10_prefactor": 15.0}]}]}, "competing_reactions": {"fastest_steps_of_each_reactant_and_ligand": {"MoBr4*": [{"step": "MoBr4* → MoBr3* + Br*", "rev-vdW-DF2": [0.37, 0.54, 7.3, 8.3, 9.0], "r²SCAN+rVV10": [8.0, 9.0, 9.7], "optB88-vdW": [0.32, 0.49, 7.9, 8.8, 9.4], "RPBE": [0.2, 0.43, 8.6, 9.3, 9.9], "bonds_at_the_saddle": "Mo–Br 3.72 Å", "log10_prefactor": 13.1}, {"step": "MoBr4* + Si* → MoBr3* + SiBr*", "values": "as above"}, {"step": "MoBr4* + SiI3* → MoBr3* + SiBrI3*", "rev-vdW-DF2": [1.03, 1.17, 0.5, 2.7, 4.2], "r²SCAN+rVV10": [1.24, 1.24, 0.1, 2.5, 4.2], "optB88-vdW": [0.95, 1.04, 1.9, 3.8, 5.2], "RPBE": [0.9, 1.27, -0.5, 1.8, 3.5], "bonds_at_the_saddle": "Mo–Br 3.57 Å, Br–Si 2.73 Å", "log10_prefactor": 13.0}, {"step": "MoBr4* → MoBr4(g)", "rev-vdW-DF2": [5.46, 5.46, -38.5, -28.6, -21.7], "r²SCAN+rVV10": [5.47, 5.47, -38.7, -28.8, -21.8], "optB88-vdW": [5.34, 5.34, -37.3, -27.6, -20.8], "RPBE": [3.37, 3.37, -16.3, -10.3, -6.0], "log10_prefactor": 19.4}], "SiH2I2*": [{"step": "SiH2I2* → SiH2I* + I*", "note": "In DFT further bonds parted beyond its top.", "rev-vdW-DF2": [-0.01, 0.17, 10.6, 11.0, 11.2], "r²SCAN+rVV10": [-0.07, 0.16, 10.7, 11.0, 11.3], "optB88-vdW": [-0.14, 0.17, 10.7, 11.0, 11.3], "RPBE": [-0.19, 0.18, 10.6, 10.9, 11.1], "bonds_at_the_saddle": "Si–I 2.96 Å", "log10_prefactor": 12.5}, {"step": "SiH2I2* → SiHI2* + H*", "values": "as above"}, {"step": "SiH2I2* → SiH2I2(g)", "rev-vdW-DF2": [2.84, 2.84, -13.0, -7.8, -4.2], "r²SCAN+rVV10": [2.76, 2.76, -12.1, -7.0, -3.6], "optB88-vdW": [2.7, 2.7, -11.5, -6.6, -3.1], "RPBE": [1.42, 1.42, 2.1, 4.7, 6.4], "log10_prefactor": 17.2}]}, "the_precursor_alone": {"about": "One dose and purge of the precursor on the clean face at 400 °C, in rev-vdW-DF2's simulation.", "gases_given_off_less_taken_up_per_nm2": {"MoBr4(g)": -10, "SiBr4(g)": 5.5, "MoBr3(g)": 0.99}, "left_on_each_nm2": {"MoBr4*": 2.3, "SiBr3*": 1.2, "SiBr4*": 0.46, "SiBr2*": 0.075}, "doubt": "For its gases to leave at 400 °C, the model's crowding has to weaken their binding: MoBr3's by at least 2.5 eV. On a real face they may stay, or react in another way.", "one_of_its_routes": "MoBr4(g) → MoBr4*", "steps": [{"step": "MoBr4(g) → MoBr4*", "values": "as above"}]}, "by_thermodynamics": {"about": "Each reactant's most favourable overall reaction by itself or with the film, whatever its rate, among the calculated solids and this network's gases, by rev-vdW-DF2's free energy at 300 °C.", "MoBr4": {"reaction": "8/7 MoSi2(s) + MoBr4(g) → 3/7 Mo5Si3(s) + SiBr4(g)", "electronic energy, and free energy at 200, 300 and 400 °C with each gas at 1 bar, in eV": {"rev-vdW-DF2": [-1.67, -1.53, -1.5, -1.47], "r²SCAN+rVV10": [-1.45, -1.31, -1.28, -1.25], "optB88-vdW": [-1.63, -1.49, -1.46, -1.43], "RPBE": [-1.31, -1.17, -1.14, -1.11]}, "agreement": "The functionals agree on the sign at 300 °C, where they differ by up to 0.36 eV, or 27% of its mean size."}, "SiH2I2": {"reaction": "SiH2I2(g) → 1/2 Si(s) + 1/2 SiI4(g) + H2(g)", "electronic energy, and free energy at 200, 300 and 400 °C with each gas at 1 bar, in eV": {"rev-vdW-DF2": [-0.11, -0.29, -0.32, -0.35], "r²SCAN+rVV10": [-0.06, -0.24, -0.27, -0.3], "optB88-vdW": [-0.1, -0.27, -0.3, -0.34], "RPBE": [0.06, -0.11, -0.14, -0.17]}, "agreement": "The functionals agree on the sign at 300 °C, where they differ by up to 0.18 eV, or 70% of its mean size."}}, "decomposition_in_the_gas": {"method": "Single points in Gaussian bases in our DFT code, on PBE0-D3(BJ) structures, for the single steps that a search with the learned potential OrbMol-v2 found likeliest. Saddles have transition-state theory's rates, and bonds that break without one a ceiling, from rejoining at every collision. The rates are for 10 Pa of the vapour in 100 Pa of N2, and are forward ones alone, so less is lost where the products rejoin. Surfaces, chains and routes of several steps aren't counted, and can be far faster. Against 5 measured rates of silanes' and aluminium alkyls' eliminations at high pressure, the rates were off by a mean factor of 18.1 in ωB97M-V, 19.8 in PBE0-D3(BJ) and 86.0 in r²SCAN-D4. As free-energy barriers, in ωB97M-V, 8 differences between them of over 0.2 eV (0.68 on average) were 29% off, and 100% had the right sign. So ωB97M-V missed our pass mark (tenfold, with differences under 50% off and 85% right in sign). No transition metal's rate was checked, nor the slowing at low pressure. These rates aren't in the simulation.", "MoBr4": {"fastest_at_400_°C": "MoBr4 → MoBr3 + Br", "log10 of a ceiling on the calculated channels' forward rate per second at 200, 300 and 400 °C": {"ωB97M-V": [-12.1, -7.7, -4.7], "PBE0-D3(BJ)": [-14.4, -9.6, -6.3], "r²SCAN-D4": [-16.7, -11.4, -7.8], "ωB97M(2)": [-14.8, -9.8, -6.5], "CCSD(T)": [-13.7, -9.0, -5.8]}}, "SiH2I2": {"fastest_at_400_°C": "SiH2I2 → SiHI + HI", "log10 of the calculated channels' forward rate per second at 200, 300 and 400 °C": {"ωB97M-V": [-13.2, -8.7, -5.7], "PBE0-D3(BJ)": [-14.2, -9.5, -6.2], "r²SCAN-D4": [-14.1, -9.3, -6.1], "ωB97M(2)": [-13.8, -9.3, -6.1], "CCSD(T)": [-13.5, -9.0, -5.8]}}}}, "simulated_growth": {"about": "Simulated every 25 °C. Growth is the metal's atoms a nm² in the last cycle, and counts from 0.15. It's unlimited, as in chemical vapour deposition, if it's over 30 or if a dose of the precursor by itself still deposits over a quarter as much after 200 to 1,900 s of it, on the shared steps, which lack any traps or routes that this cycle's add. That deposit may then still be changing, by tenfold or more. What one reactant deposits otherwise is named at about that share, and etching is a net loss of the metal. Such rates assume an endless supply of gas. Self-limited growth needn't be saturated, since the cycle may clear the residues that stop a reactant by itself. A window is where growth is self-limited, the metal's share of the deposit is within 9 at.% of the film's, the precursor doesn't go on depositing with its residues, and no foreign solid is named. One is named only if it's favoured at the end of every dose (in unlimited growth, of the precursor's), among the elements and the incomplete set of compounds, nearly all binary, that were calculated. The face also has to hold over one atom a nm² of each of its foreign elements, even if only in whole ligands, so a solid may be favoured within a window too. Of several, the one that gains most for each of its atoms is named, though another may be more stable. All four functionals put every checked deposition from a halide, a carbonyl or RuO4 too far uphill, by about half of its enthalpy's mean size, so a lack of growth, or etching, may be false even where they agree.", "doubt": "Any metal from the precursor by itself grows at this compound face's rates, though it would soon cover the face, so such growth may be false. MoBr3 leaves as fast as its vapour pressure in the model allows at 350 to 400 °C in rev-vdW-DF2; 400 to 500 °C in r²SCAN+rVV10; 375 to 425 °C in optB88-vdW. That rate is an upper bound, and the pressure can be several powers of ten off, so any etching, onset or end of growth there is unsure. In rev-vdW-DF2 at 350 to 400 °C a dose converts or removes nearly all of the main solid in the one layer within reach, so with a deeper reach it might go on.", "rev-vdW-DF2": {"outcomes": {"50 to 225 °C": "no growth of MoSi2", "350 to 600 °C": "self-limited growth; a dose converts or removes nearly all of the main solid within reach, so the amounts may depend on that assumed depth", "625 to 650 °C": "unlimited growth; a dose converts or removes nearly all of the main solid within reach, so the amounts may depend on that assumed depth"}, "°C": [100, 150, 200, 250, 300, 350, 400], "Mo in a cycle": [0, 0, 0, 0.81, 6.1, 15, 17], "Si in a cycle": [0, 0, 0, 1.6, 12, 30, 34], "Mo from the precursor alone": [0, 0.013, 0, 0.019, 0.013, 0, 0], "at_225_°C_where_the_cycles_give_no_growth": {"left_on_each_nm2": {"Si*": 14, "MoBr4*": 2.6}, "most_limiting_step": "SiBr* + Br* → SiBr2*, in the dose and purge of SiH2I2. Its barrier on the bare face is 0.47 eV. Made ten times faster both ways, it raises the growth a few cycles later from 0.016 to 0.21, the most of 25 tried that pile up no residue. Over the last 20 of 200 more cycles the mean growth is 0.21 with that haste, and 0.016 without."}}, "r²SCAN+rVV10": {"outcomes": {"50 to 275 °C": "no growth of MoSi2", "425 to 650 °C": "self-limited growth; a dose converts or removes nearly all of the main solid within reach, so the amounts may depend on that assumed depth"}, "°C": [100, 150, 200, 250, 300, 350, 400], "Mo in a cycle": [0, 0, 0, 0, 0.99, 4.8, 9.3], "Si in a cycle": [0, 0, 0, 0, 2.0, 9.6, 19], "Mo from the precursor alone": [0, 0, 0.0053, 0, 0.0065, 0, 0.014], "at_275_°C_where_the_cycles_give_no_growth": {"left_on_each_nm2": {"Si*": 14, "MoBr4*": 2.5}, "most_limiting_step": "MoBr* → Mo* + Br*, in the dose and purge of MoBr4. Its barrier on the bare face is 0.90 eV. Made ten times faster both ways, it raises the growth a few cycles later from 0.0048 to 0.11, the most of 24 tried that pile up no residue. Over the last 20 of 200 more cycles the mean growth is 0.11 with that haste, and 0.0048 without. It makes a bare adatom, which real growth may not need."}}, "optB88-vdW": {"outcomes": {"50 to 200 °C": "no growth of MoSi2", "325 to 600 °C": "self-limited growth; a dose converts or removes nearly all of the main solid within reach, so the amounts may depend on that assumed depth", "625 to 650 °C": "unlimited growth; a dose converts or removes nearly all of the main solid within reach, so the amounts may depend on that assumed depth"}, "°C": [100, 150, 200, 250, 300, 350, 400], "Mo in a cycle": [0, 0, 0, 4.3, 10, 16, 20], "Si in a cycle": [0, 0, 0, 8.6, 21, 33, 41], "Mo from the precursor alone": [0.0069, 0.0066, 0.012, 0, 0, 0, 0], "at_200_°C_where_the_cycles_give_no_growth": {"left_on_each_nm2": {"Si*": 14, "MoBr4*": 2.6}, "most_limiting_step": "SiBr* + Br* → SiBr2*, in the dose and purge of MoBr4. Its barrier on the bare face is 0.50 eV. Made ten times faster both ways, it raises the growth a few cycles later from 0.0025 to 0.088, the most of 27 tried that pile up no residue. Over the last 20 of 200 more cycles the mean growth is 0.088 with that haste, and 0.0025 without."}}, "RPBE": {"outcomes": {"50 to 150 °C": "no growth of MoSi2", "275 to 525 °C": "self-limited growth; a dose converts or removes nearly all of the main solid within reach, so the amounts may depend on that assumed depth", "550 to 650 °C": "etching; a dose converts or removes nearly all of the main solid within reach, so the amounts may depend on that assumed depth"}, "°C": [100, 150, 200, 250, 300, 350, 400], "Mo in a cycle": [0, 0.049, 1.0, 6.2, 14, 15, 17], "Si in a cycle": [0, 0.098, 2.0, 12, 27, 30, 34], "Mo from the precursor alone": [0, 0.0053, 0, 0, 0.0063, 0.081, 0.23], "at_150_°C_where_the_cycles_give_no_growth": {"left_on_each_nm2": {"Si*": 14, "MoBr4*": 2.0, "MoBr3*": 0.2, "MoBr2*": 0.055}, "most_limiting_step": "SiBr2* → SiBr2(g), in the dose and purge of MoBr4. Its barrier on the bare face is 1.96 eV. Made ten times faster both ways, it raises the growth a few cycles later from 0.049 to 0.14, the most of 21 tried that pile up no residue. Over the last 20 of 200 more cycles the mean growth is 0.14 with that haste, and 0.049 without."}}, "rev-vdW-DF2, if a metal atom can join or leave the film with one halogen, as at a kink": {"50 to 200 °C": "no growth of MoSi2", "325 to 525 °C": "self-limited growth; a dose converts or removes nearly all of the main solid within reach, so the amounts may depend on that assumed depth", "550 to 650 °C": "unlimited growth; a dose converts or removes nearly all of the main solid within reach, so the amounts may depend on that assumed depth"}}, "one_simulated_cycle": {"about": "Cycle 4 of rev-vdW-DF2's simulation at 325 °C, on each nm². Only the largest amounts are given.", "doses": [{"dose": "MoBr4", "gases_given_off_less_taken_up": {"MoBr4(g)": -11, "SiBr4(g)": 8.3, "SiBr2(g)": 0.22, "MoBr3(g)": 0.0081}, "left_after_its_purge": {"MoBr4*": 2.3, "SiBr3*": 2.1, "SiBr2*": 1.1}, "change_in_solids": {"MoSi2(s)": -3.1, "Mo5Si3(s)": 2.7}}, {"dose": "SiH2I2", "gases_given_off_less_taken_up": {"SiH2I2(g)": -340, "H2(g)": 320, "SiI2(g)": 270, "SiHI3(g)": 20, "SiI4(g)": 16, "I2(g)": 5.6, "SiBr3I(g)": 1.3}, "left_after_its_purge": {"Si*": 14, "MoBr4*": 2.1, "Br*": 0.13}, "change_in_solids": {"MoSi2(s)": 14, "Mo5Si3(s)": -2.7}}]}, "simulated_window_up_to_400_°C": {"rev-vdW-DF2": "250 to 400 °C", "r²SCAN+rVV10": "300 to 400 °C", "optB88-vdW": "225 to 400 °C", "RPBE": "175 to 400 °C", "agreement": "All have one, and share 300 to 400 °C.", "rev-vdW-DF2, if every adsorbate crowds every other": "375 to 400 °C", "rev-vdW-DF2, if a metal atom can join or leave the film with one halogen, as at a kink": "225 to 400 °C"}}